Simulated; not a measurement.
{"formula": "Hf2CoPd", "space_group": "C2/m", "property": "altermagnetism and spin splitting", "method": {"name": "r²SCAN", "program": "dft", "known_error": "Its classing of a given order agreed with a second analysis for all 137 antiferromagnets in our tests, so it is as sure as the calculated order and structure."}, "notes": ["In the calculated order, spins are opposed in all of the Co–Co pairs at 2.73 Å and in none at 3.17 Å. The real crystal's pattern can be another.", "The values leave out spin–orbit coupling.", "The remaining notes are on the crystal's structure and ground state.", "r²SCAN puts the magnetic metals Cr, Fe and Co too low in energy beside many of their compounds, so one that has been made can seem unstable, most of all where that element is among its competing phases.", "r²SCAN can give a metal moments that are too large, or that the real one lacks, and can choose the wrong order."], "values": {"is_altermagnet": false, "largest_spin_moment_within_a_sphere_μB": 0.76}, "structure": {"cell": {"a": 13.02, "b": 3.167, "c": 8.647, "beta": 130.12}, "sites": [["Hf", "4i", 0.1332, 0, 0.2408], ["Hf", "4i", 0.1485, 0, 0.7891], ["Co", "4i", 0.4124, 0, 0.0367], ["Pd", "4i", 0.4097, 0, 0.5387]], "relaxed_in": "r²SCAN", "starting_structure": "a calculated one from the Open Quantum Materials Database"}, "ground_state": {"method": "r²SCAN", "program": "dft", "energy_above_hull_meV_per_atom": 18, "magnetic_order": "antiferromagnetic"}, "notes_on_the_results": {"notes": ["It isn't an altermagnet, since an inversion takes one spin's atoms to the other's, which makes the two spins' bands the same at every k-point. None of the orders that were searched is one."]}}